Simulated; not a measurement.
{"formula": "Cs2LiLaAt6", "space_group": "Fm-3m", "property": "refractive index and optical absorption", "method": {"name": "r²SCAN+rVV10 by independent particles, moved to HSE06's gap, without excitons, local fields, phonons or spin–orbit coupling", "program": "dft", "known_error": "In our tests on 54 crystals with direct gaps over 1.2 eV, it missed the refractive index measured below the gap by 3% on average, while Abbe numbers were about a quarter too high, and absorption near the edge was often only half the measured."}, "notes": ["If p, d or f levels of At form a band edge, spin–orbit coupling mixes them, which can brighten a weak or forbidden transition, though not one that parity forbids. r²SCAN+rVV10 misplaces the f levels of La, so the transitions from or to them are unreliable.", "The onsets rest on HSE06's gap, which is too narrow in such halides, and leave out excitons, which lower a real edge and so take back part of that error. In our tests on five, that gap lay from 1.5 eV under the measured edge of absorption to 0.3 above it.", "The remaining notes are on the crystal's structure and ground state.", "Nearly all the compounds of At from which the hull is built are copies of like elements' compounds, so a missing competing phase is likelier than usual.", "Spin–orbit coupling, left out unless a result names it, is strong in At. In our r²SCAN tests it raised four astatides' formation energies by 0.2 eV per At atom, lowered KAtF₄'s by as much, and narrowed the astatides' gaps by up to 0.9 eV.", "The gap in r²SCAN+rVV10 is typically 20 to 30% too narrow, by our tests.", "With spin–orbit coupling a gap in r²SCAN+rVV10 is usually too narrow, so it needn't be nearer the real one than the gap without."], "caution": "Some of these results are doubtful; see the notes after them.", "values": {"refractive_index_at_long_wavelengths": 2.06, "electronic_permittivity": 4.23, "refractive_index_at_589_nm": 2.16, "abbe_number": 13, "onset_of_direct_absorption_at_1_per_μm_eV": 3.65, "onset_above_band_gap_eV": 0.07, "onset_of_direct_absorption_at_10_per_μm_eV": 3.98, "direct_absorption_at_589_nm_per_μm": 0, "efficiency_of_an_ideal_solar_cell_0.5_μm_thick_by_direct_absorption_percent": 0.7}, "structure": {"cell": {"a": 12.412}, "sites": [["Cs", "8c", 0.25, 0.25, 0.25], ["Li", "4a", 0, 0, 0], ["La", "4b", 0.5, 0.5, 0.5], ["At", "24e", 0.2416, 0, 0]], "relaxed_in": "r²SCAN+rVV10", "starting_structure": "a guess, made by putting other elements into another crystal's structure, with its cell estimated from like compounds, by learned potentials and a fit to DFT's volumes"}, "ground_state": {"method": "r²SCAN+rVV10", "program": "dft", "energy_above_hull_meV_per_atom": 23, "magnetic_order": "none"}, "notes_on_the_results": {"notes": ["Every transition is moved up by 0.45 eV, which makes the least direct gap 3.58 eV, as in HSE06. That is also its band gap.", "The transition across r²SCAN+rVV10's least direct gap, at Γ, is forbidden or nearly so: its Kane energy 2|p|²/m is under 0.01 eV. The first transition at that point whose mean Kane energy is 1 eV or more lies 0.12 eV higher.", "Up to 11 eV, the mean ε₂, smoothed by 0.1 eV, has peaks of 6.4 at 4.3 eV, 7.6 at 6.5 eV, 5.0 at 7.5 eV and 3.2 at 9.6 eV.", "Spin–orbit coupling, which is left out, narrows the least direct gap by 0.66 eV, and may move the onsets by as much. A solar cell's efficiency could be far from this one."]}, "run_times": {"this_property": ["HSE06 single point with band energies (10 atoms, 16 k-points, bands at 2 k-points): 77 s on 16 vCPUs (Intel Xeon).", "r²SCAN+rVV10 single point with independent-particle optics, 2 runs (10 atoms, 4×4×4 k-mesh): 48 s (1 k-point for the optics, 42 empty bands) and 7.7 min (90 empty bands, k·p interpolation between the k-points) on 4 vCPUs (Intel Xeon).", "Together these used 54 vCPU-minutes."]}}